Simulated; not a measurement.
{"formula": "CaHf(SO4)3", "space_group": "R3c", "property": "spin–orbit splittings at the band edges", "method": {"name": "r²SCAN with spin–orbit coupling", "program": "dft", "known_error": "In our tests on 11 semiconductors with no atom heavier than tellurium, r²SCAN's split-off energies were typically 5% under the measured ones (in Carrier and Wei, arXiv:cond-mat/0403409), while its gaps are usually too narrow, and its spin splittings have had only one test against measurement (Sakano et al., arXiv:1205.3005)."}, "notes": ["The bands, and so the gap, were made self-consistent with spin–orbit coupling, with no atom moved.", "The remaining notes are on the crystal's structure and ground state.", "The gap in r²SCAN is typically 20 to 30% too narrow, by our tests."], "structure": {"cell": {"a": 8.948, "c": 23.542}, "sites": [["Ca", "6a", 0, 0, -0.0015], ["Hf", "6a", 0, 0, 0.2103], ["S", "18b", 0.0702, 0.3718, 0.2763], ["O", "18b", 0.0279, 0.207, 0.5617], ["O", "18b", 0.0786, 0.2126, 0.2616], ["O", "18b", 0.0914, 0.4363, 0.6277], ["O", "18b", 0.194, 0.452, 0.3253]], "relaxed_in": "r²SCAN", "starting_structure": "a calculated one from the Materials Project"}, "values": {"r²SCAN_gap_without_the_coupling_eV": 5.43, "r²SCAN_gap_with_the_coupling_eV": 5.35, "valence_top_at": "Γ", "conduction_bottom_at": "Γ", "valence_spin_splitting_meV": 0, "valence_spin_splitting_coefficient_α_eV_Å": "under 0.05", "conduction_spin_splitting_meV": 0, "conduction_spin_splitting_coefficient_α_eV_Å": "under 0.05"}, "ground_state": {"method": "r²SCAN", "program": "dft", "energy_above_hull_meV_per_atom": 0, "magnetic_order": "none"}, "notes_on_the_results": {"notes": ["Without the coupling, neither edge is a threefold level that lies clear of the other bands, so no split-off energy is given.", "Spins at the valence edge: the band's two branches lie within 1 meV of each other. Near Γ they have no splitting that is linear in k, or one with a coefficient under 0.05 eV Å. The fit gives about 0.005, which is too small to be resolved here.", "Spins at the conduction edge: the band's two branches lie within 1 meV of each other. Near Γ they have no splitting that is linear in k, or one with a coefficient under 0.05 eV Å. The fit gives about 0.019, which is too small to be resolved here."]}, "run_times": {"this_property": ["r²SCAN+SOC single point with band energies (34 atoms, 16 k-points, with a search for the band edges over many further k-points): 87 s on 16 vCPUs (AMD EPYC)."]}}